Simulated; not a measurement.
{"formula": "Pt8Cu2Al", "space_group": "C2/m", "property": "electric field gradients and quadrupole couplings", "method": {"name": "r²SCAN", "program": "dft", "known_error": "These runs use's own PAW data, which differ from the ground state's."}, "notes": ["The gradients are for atoms at rest. Vzz is the tensor's principal value of largest size. A coupling is the size of eQVzz/h, for the isotope's tabulated quadrupole moment Q (Stone, IAEA, INDC(NDS)-0833, 2021). A site's number counts its element's sites in the structure's order.", "Spin–orbit coupling is left out, which can move the gradients at and beside Pt. In our tests it moved some heavy elements' by next to nothing, and Bi's in Bi₂Se₃ by over half."], "caution": "Some of these results are doubtful; see the notes after them.", "structure": {"cell": {"a": 13.851, "b": 3.909, "c": 6.128, "beta": 105.8}, "sites": [["Pt", "4i", 0.0948, 0, 0.4461], ["Pt", "4i", 0.1805, 0, 0.9164], ["Pt", "4i", 0.3627, 0, 0.8134], ["Pt", "4i", 0.4524, 0, 0.2737], ["Cu", "4i", 0.2736, 0, 0.3656], ["Al", "2a", 0, 0, 0]], "relaxed_in": "r²SCAN", "starting_structure": "a calculated one from the Alexandria database"}, "values": {"sites": {"Pt1": {"Vzz_1e21_V_per_m2": 3.44, "asymmetry": 0.14, "Vzz_axis": "along a (along its bonds to Cu and Pt)"}, "Pt2": {"Vzz_1e21_V_per_m2": 4.46, "asymmetry": 0.45, "Vzz_axis": "at 46° to its shortest bond (to Al)"}, "Pt3": {"Vzz_1e21_V_per_m2": -6.16, "asymmetry": 0.28, "Vzz_axis": "at 31° to its shortest bond (to Cu)"}, "Pt4": {"Vzz_1e21_V_per_m2": -4.9, "asymmetry": 0.07, "Vzz_axis": "at 34° to its shortest bond (to Cu)"}, "Cu": {"Vzz_1e21_V_per_m2": -1.05, "asymmetry": 0.99, "isotope": "63Cu", "quadrupole_coupling_size_MHz": 5.59, "highest_NQR_line_MHz": 3.22}, "Al": {"Vzz_1e21_V_per_m2": 0.72, "asymmetry": 0.24, "isotope": "27Al", "quadrupole_coupling_size_MHz": 2.56, "highest_NQR_line_MHz": 0.761}}}, "ground_state": {"method": "r²SCAN", "program": "dft", "energy_above_hull_meV_per_atom": 46, "magnetic_order": "none"}, "notes_on_the_results": {"notes": ["By Löwdin's projections in the DFT code, Pt2's d orbitals hold 9.00 electrons, and dxy + dx²−y² − (dxz + dyz)/2 − dz² is −0.07, with z along the axis of Vzz; Pt3's d orbitals hold 9.01 electrons, and dxy + dx²−y² − (dxz + dyz)/2 − dz² is +0.05, with z along the axis of Vzz; Pt4's d orbitals hold 9.01 electrons, and dxy + dx²−y² − (dxz + dyz)/2 − dz² is +0.01, with z along the axis of Vzz. These counts move charge from anions to cations, so they compare only between sites with like neighbours, and to about 0.03 electron. A positive imbalance makes Vzz more positive, but uneven p orbitals, which aren't counted, often outweigh it.", "The gradient at Pt1, Pt2, Pt3 and Pt4 is what is left of large parts that cancel.", "At Cu and Al, a coarser mesh of k-points may change the gradient by up to a quarter, or by 0.04 × 10²¹ V/m² where it is small.", "We haven't compared a gradient at Pt1, Pt2, Pt3 and Pt4 with measurement, so the known error doesn't cover it.", "Where the asymmetry is near 1, Vzz's sign and axis say little."]}, "run_times": {"this_property": ["r²SCAN single point with electric field gradients (11 atoms, 1,280 k-points): 56 s on 16 vCPUs (Intel Xeon).", "r²SCAN single point with electric field gradients on a coarser k-mesh as a check (11 atoms, 600 k-points): 74 s on 4 vCPUs (Intel Xeon).", "r²SCAN single point (11 atoms, 600 k-points): 29 s on 16 vCPUs (Intel Xeon).", "Together these used 28 vCPU-minutes."]}}